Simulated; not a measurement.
{"material": "amorphous Si₆₅N₃₀O₅ at 2.504 g/cm³", "nominal_atomic_percent": {"N": 30.0, "O": 5.0, "Si": 65.0}, "how_its_cells_were_made": "Learned potentials (NEPs) cooled 6 melts of about 100 atoms (starting temperature 3100 to 3600 K) at 5.5 to 23 K/ps, at the stated density. Of several coolings of each, the amorphous one of lowest energy was annealed by the learned potential PET-MAD. The amorphous ones were 6 from NEP89. VASP, in r²SCAN+rVV10 without spin, then relaxed each glass's atoms at 0 K. Springs hindered gas molecules from forming while it was hot. The density is an input. So fast a quench leaves far more dangling bonds than a real film has, and the composition may really crystallise or unmix.", "cell": "Number 3 of 6. One cell's values scatter about the glass's.", "atoms_in_the_cell": {"N": 30, "O": 5, "Si": 65}, "structure": {"method": "A learned potential's quench, last relaxed in r²SCAN+rVV10 by our DFT code.", "cubic_cell_side_angstrom": 11.554, "positions_angstrom": {"N": [[6.5, 4.79, 7.35], [6.95, 5.15, 11.08], [11.02, 3.12, 8.55], [6.51, 9.64, 1.88], [5.85, 4.02, 2.25], [8.45, 0.24, 1.05], [9.42, 5.33, 6.99], [7.75, 6.7, 8.75], [4.32, 5.88, 0.65], [3.93, 3.62, 7.32], [5.77, 3.02, 9.38], [6.32, 5.66, 4.71], [6.87, 0.43, 10.04], [9.75, 4.61, 0.59], [9.53, 1.45, 10.28], [6.24, 7.67, 10.97], [5.64, 7.1, 2.59], [5.73, 8.79, 4.84], [8.4, 3.77, 9.19], [4.22, 8.84, 0.86], [6.16, 1.03, 2.24], [9.12, 1.37, 7.49], [8.51, 2.72, 2.37], [8.3, 9.35, 9.7], [7.24, 2.52, 0.08], [8.05, 5.51, 2.2], [4.68, 5.61, 9.4], [7.95, 3.37, 5.58], [3.38, 10.8, 10.82], [8.88, 7.19, 11.43]], "O": [[8.21, 10.66, 3.4], [9.83, 8.91, 1.95], [7.99, 8.12, 3.62], [10.23, 9.38, 4.55], [10.68, 7.67, 7.83]], "Si": [[1.23, 0.67, 8.82], [9.48, 4.2, 5.67], [6.43, 4.21, 5.71], [4.1, 7.3, 1.69], [7.09, 3.6, 10.35], [4.27, 4.28, 1.44], [6.48, 5.56, 2.95], [7.81, 7.65, 10.18], [5.66, 7.12, 5.61], [8.14, 1.65, 6.03], [3.43, 10.43, 0.99], [1.24, 2.88, 1.08], [10.96, 6.08, 7.5], [0.12, 8.65, 8.76], [4.59, 2.66, 5.9], [10.85, 4.57, 3.86], [5.17, 4.27, 8.35], [1.64, 11.12, 4.45], [5.17, 10.08, 6.06], [0.67, 6.91, 0.51], [10.96, 0.38, 10.47], [8.08, 5.12, 8.1], [10.88, 10.78, 5.26], [1.81, 7.64, 2.44], [1.75, 10.14, 7.93], [2.87, 9.72, 5.93], [5.62, 1.29, 9.06], [5.95, 0.81, 6.63], [1.42, 10.3, 2.23], [5.86, 9.11, 0.33], [1.43, 5.92, 6.1], [5.34, 9.27, 8.34], [8.12, 9.73, 7.8], [9.52, 1.26, 2.13], [4.37, 0.89, 2.12], [2.4, 3.81, 2.92], [3.22, 9.47, 9.64], [7.24, 11.18, 2.12], [9.48, 2.44, 8.84], [3.11, 1.78, 4.1], [9.93, 11.3, 7.5], [3.41, 0.86, 10.05], [0.1, 0.78, 1.16], [1.27, 5.73, 3.81], [6.43, 8.51, 3.26], [6.68, 10.29, 10.0], [10.15, 9.74, 10.2], [8.06, 1.1, 11.14], [11.17, 2.64, 5.25], [1.79, 7.59, 10.09], [6.87, 2.63, 1.78], [2.3, 4.3, 7.6], [3.29, 7.35, 6.51], [0.17, 4.57, 9.21], [9.12, 9.25, 3.37], [5.48, 6.08, 10.9], [10.18, 8.23, 0.48], [9.28, 4.25, 2.24], [6.95, 7.72, 7.53], [8.37, 5.67, 0.49], [11.43, 4.69, 0.03], [3.45, 2.35, 0.36], [0.66, 2.51, 7.41], [3.18, 6.26, 8.72], [9.72, 0.98, 4.42]]}}, "density": {"method": "It's an input.", "g_per_cm3": 2.5}, "pressure": {"method": "The static pressure at that density, in r²SCAN+rVV10 by our DFT code.", "known_error": "It was within 1.5 GPa of VASP's in 19 films. It depends on the quench, and isn't a prediction of a deposited film's stress.", "gpa": -4.5}, "thermal_conductivity": {"method": "Calculated by the harmonic theory of Allen and Feldman, in r²SCAN+rVV10 without spin, by our plane-wave PAW DFT code. That relaxed the cell's atoms again at its volume, to 0.003 eV/Å, and found its force constants by perturbation theory, at 500 eV and the k-point (¼, ¼, ¼). They were interpolated to 4×4×4 wavevectors. The long-ranged forces of the Born charges are left out in this cell, where the filled and empty levels at that k-point, which may be a defect's, lie within 0.5 eV, and the levels there are smeared by 0.05 eV. A mode's diffusivity sums its couplings to the others by the heat flux, and we gave that sum's delta function a Gaussian's standard deviation of 1.3 meV, which is four spacings of the lower half of the modes. The modes have Bose–Einstein statistics, and the structure is frozen at every temperature. Anharmonicity, the long free paths of sound waves, any electrons' heat and a film's interfaces are left out.", "known_error": "It failed its check, and can read far too low. For 17 films of silicon nitride, silicon and carbon at room temperature, it gave a median 0.7 of the measured value, and 0.4 to 1.0 for eight in ten. It told them apart no better than one constant does. Hydrogenated silicon came out at a third of the measured value, and a bulk diamond-like carbon at under a tenth. Three carbon films read 0.8 to 1.5 at room temperature, and 0.4 to 0.9 at 100 K.", "cautions": ["Some of these results are doubtful; see the notes after them."], "at_300_k_w_per_m_k": 0.836, "along_x_y_and_z_at_300_k_w_per_m_k": [0.732, 0.963, 0.812], "by_temperature_w_per_m_k": {"100 K": 0.425, "150 K": 0.604, "200 K": 0.717, "250 K": 0.788, "300 K": 0.836, "400 K": 0.892, "500 K": 0.922, "600 K": 0.939}, "notes_on_the_results": {"cautions": ["In this cell, halving or doubling the Gaussian changes the value at 100 K by 16%."]}}, "run_times": ["r²SCAN+rVV10 relaxation, perturbation theory and Allen–Feldman sums in our DFT code (100 atoms): 653 s on 16 vCPUs (AMD EPYC)."]}